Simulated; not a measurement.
{"title": "Electromigration: the electrons' wind on Lu as it jumps into a vacancy of LuSi", "method": "Plane-wave PAW DFT, at 570 eV with a Fermi–Dirac smearing of 0.1 eV and no spin–orbit coupling, in a cell of 128 sites at the cold lattice. r²SCAN relaxed this named jump's ends, from shaken starts, and its path, by a nudged elastic band of five images that also tried three routes to the side, and searched its start and top for lower electronic states. Other routes through the crystal weren't searched here. On a spline through that band, and with no further relaxation, 11 images (half of them by symmetry) gave self-consistent Hamiltonians on 4×4×4 k-points, which the program projected on s, p and d orbitals on 2×2×2. The highest energy is that of a parabola through the top three. The wind is from our own script, and not from that program. It sets each Hamiltonian into the infinite crystal, solves for the scattered waves at the Fermi level (broadened by 0.06 eV) to all orders, fills them as a current would with one relaxation time for all, and sums their work on the atom and its yielding neighbours. Between images it interpolates the Hamiltonians by a cubic, and takes more points of that wherever the force peaks. PBEsol, RPBE and LAK take the same path, scaled to each one's own volume of the crystal, and start from the same spin state. This is a jump in the bulk, whereas atoms in a thin line mostly move along its boundaries and faces. LAK's energies aren't given.", "our tests": "From cells of 64 sites to ones of 108 or 125, r²SCAN's K changed by 1 to 11% for the own atoms of Al, Cu and Mo, by 9 µΩ·cm (over half of a value near zero) for Rh's, and by 40% for Ni in NiAl. From about 100 sites to twice as many, it changed by 7% for that jump and by 4% for one of Al in CuAl2. Twice as many images changed it by 2% or less for Mn in Cu and Nb in Al3Nb, by 3 and 12 µΩ·cm (17% and nearly all, of values near zero) for Ir in IrAl and Rh in RhSi, and by 6 to 48% for Co in Cu, Rh, Ir, W and Co2Si, whose electronic state seems to switch on the way. A band of 11 images changed it by at most 5% in five crooked jumps, and twice the broadening raised Mo's by 11%. On unrelaxed jumps in PBEsol, a rough second route through the program's own linear response gave the force at the top within about 15% in Cu and Al and 35% in Mo. The single relaxation time is untested, and matters most where electrons and holes nearly cancel.", "lab check": "This method missed its lab check. Against 14 firmly measured effective charges times resistivities, nearly all in noble or simple metals, the main method had the wrong sign in 1 (sodium, whose cold cell distorted), and erred by a factor of 1.7 on average, with a wrong sign counted as tenfold. Against 14 less certain ones it had the wrong sign in 4, and the factor was 3.3. In transition metals its sign was wrong in 3 of 4. Most measurements include the direct force, and laboratories differ severalfold. We found none for Ru, Mo, Rh, Ir, W or a compound.", "host": {"formula": "LuSi", "structure": "CrB type", "space group": "Cmcm (63)", "a, b and c in r²SCAN, Å": [4.134, 10.233, 3.75]}, "jump": {"sites": "from the Lu site to another", "length, Å": 3.43, "in units of a, b and c": [0.0, -0.28, -0.5], "its path, in r²SCAN": "With its copies this jump leads only along chains. By itself it then carries matter only that way, so K along the jump needn't be that of the drift."}, "result": {"about": "K is the current's work over the whole jump, divided by the jump's length, the charge e and the current density. It's negative where the atom is pushed along the electrons' flow, towards the anode, and K over the metal's resistivity is the wind's part of this jump's effective charge Z*. The field's direct force isn't in it. An element's measured Z* combines all the jumps that carry it through the crystal, and a solute's also has the flow of vacancies around it.", "the wind's coefficient K, in µΩ·cm, for a current along the jump": {"r²SCAN": -113, "PBEsol": -127, "RPBE": -119, "LAK": -112}, "K with the Fermi level 0.05 eV lower and higher, in r²SCAN": [-111, -115], "direction": "As calculated, with the current along the jump, the wind pushes it along the electrons' flow in each method, and their range is 13% of their mean. K's real sign may be the opposite, since this method often had the wrong sign against the few, uncertain measurements in transition metals.", "K for other currents, over the jump's length in their direction, in r²SCAN": {"along b": -209, "along c": 112}, "the size of its mean force at 10 MA/cm², in r²SCAN, eV/µm": 0.11, "the highest energy over the start, with no current, eV": {"r²SCAN": 3.02, "PBEsol": 2.98, "RPBE": 2.76}, "rates": {"about": "The common logarithm of (kT/h) exp(−E/kT), per second, for this jump once the vacancy is there, with the highest energy as E. The prefactor is assumed, so it may be a power of ten or two off. In our tests, larger cells changed such barriers by up to 7%, or by up to about 2.5 powers of ten at 105 °C.", "105 °C": {"r²SCAN": -27.4, "PBEsol": -26.8, "RPBE": -23.9}, "400 °C": {"r²SCAN": -9.5, "PBEsol": -9.2, "RPBE": -7.5}}}, "along the path, in r²SCAN": {"the atom's progress along the jump at each image, Å": [0.05, 0.33, 0.64, 0.99, 1.35, 1.72, 2.08, 2.44, 2.79, 3.1, 3.38], "energy at each image, eV": [0.0, 0.25, 0.92, 1.86, 2.7, 3.02, 2.7, 1.86, 0.92, 0.25, 0.0], "K in each stretch between images, µΩ·cm": [88, -64, -187, -193, -178, -178, -192, -186, -64, 88], "its nearest atoms in r²SCAN, Å": {"at the start": ["2 Si at 2.85", "2 Si at 2.87", "1 Si at 2.91", "2 Si at 2.97", "1 Lu at 3.41"], "at the top": ["4 Si at 2.66"]}, "the whole defect's resistivity, µΩ·cm per at.%": {"by our script, with Ziman's formula, along the jump": {"at the start": 39.9, "at the middle image": 67.9}, "at the start, as a mean over directions": {"by that formula": 45.3, "by the program's own solver, in r²SCAN": 43.2}}}, "series": ["The electrons' wind on the host atoms in conductors for wiring"], "structures, in r²SCAN": {"crystal": {"primitive vectors, Å": [[0.0, 0.0, -3.7496], [-4.1341, 0.0, 0.0], [-2.0671, 5.1165, 0.0]], "atoms, Å": ["Lu -4.1341 1.4368 -2.8122", "Lu -2.0671 3.6797 -0.9374", "Si -4.1341 4.3125 -2.8122", "Si -2.0671 0.804 -0.9374"], "supercell, in primitive vectors": [[4, 0, 0], [-2, -1, -2], [-2, 3, -2]]}, "the jump's two sites, Å": [[-4.1341, 1.4368, -2.8122], [-4.1341, -1.4368, -4.687]], "the atom and its nearest at the start, from its first site": ["Lu 0 -0.044 -0.022", "Si -2.079 -0.641 -1.875", "Si 2.079 -0.639 -1.875", "Si -2.078 -0.638 1.866", "Si 2.08 -0.638 1.866", "Si 0 2.865 -0.001", "Si 2.026 -2.213 -0.033", "Si -2.027 -2.213 -0.032", "Lu 0.001 -2.869 1.884", "Lu -2.07 2.231 -1.875", "Lu 2.071 2.232 -1.875", "Lu -2.071 2.235 1.867", "Lu 2.072 2.235 1.868", "Lu 0 -0.044 -3.729", "Lu 0 0.004 3.751", "Lu -4.143 0.008 -0.005", "Lu 4.143 0.007 -0.005", "Si 0 2.865 -3.749", "Si 2.026 -2.213 -3.718", "Si -2.027 -2.213 -3.718", "Si -0.001 2.876 3.744"], "the atom and its nearest at the top, from its first site": ["Lu 0 -1.437 -0.937", "Si -2.269 -0.517 -1.987", "Si 2.269 -2.357 0.112", "Si -2.269 -2.358 0.112", "Si 2.268 -0.516 -1.987", "Lu 0 -2.909 1.96", "Lu -0.001 0.035 -3.835", "Si -2.039 -0.676 1.837", "Si 2.039 -2.197 -3.711", "Si 2.04 -0.677 1.837", "Si -2.04 -2.196 -3.712", "Lu -2.055 2.243 -1.866", "Lu 2.055 -5.116 -0.009", "Lu -2.056 -5.118 -0.008", "Lu 2.056 2.245 -1.866", "Si 0 2.915 0.002", "Si 0 -5.788 -1.877", "Lu -4.183 -0.013 0.015", "Lu 4.183 -0.013 0.016", "Lu -4.183 -2.86 -1.89", "Lu 4.184 -2.86 -1.89"]}, "run_times": ["r²SCAN relaxation of the perfect crystal (4 atoms): 30 s on 8 vCPUs (AMD EPYC).", "r²SCAN relaxations and nudged elastic band in the DFT code, in which at least one calculation stopped for want of memory (127 atoms): 9,703 s on 16 vCPUs (Intel Xeon).", "r²SCAN relaxations and nudged elastic band in the DFT code (127 atoms): 208 s on one H100.", "r²SCAN single points along a jump, with their models in local orbitals, in the DFT code (127 atoms): 6,716 s on 32 vCPUs (AMD EPYC 9755).", "PBEsol stresses of the perfect crystal, for its volume, in the DFT code (4 atoms): 55 s on 8 vCPUs (AMD EPYC).", "PBEsol single points along a jump, with their models in local orbitals, in the DFT code (127 atoms): 4,676 s on 32 vCPUs (Intel Xeon).", "RPBE stresses of the perfect crystal, for its volume, in the DFT code (4 atoms): 52 s on 8 vCPUs (AMD EPYC).", "RPBE single points along a jump, with their models in local orbitals, in the DFT code (127 atoms): 2,462 s on 32 vCPUs (AMD EPYC).", "LAK stresses of the perfect crystal, for its volume, in the DFT code (4 atoms): 60 s on 8 vCPUs (AMD EPYC).", "LAK single points along a jump, with their models in local orbitals, in the DFT code (127 atoms): 6,955 s on 32 vCPUs (Intel Xeon).", "r²SCAN residual resistivity in the DFT code (127 atoms): 757 s on 16 vCPUs (Intel Xeon)."]}